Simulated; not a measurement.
{"formula": "Zr2Ta", "space_group": "Cm", "property": "plasma frequency and Fermi velocity", "method": {"name": "r²SCAN", "program": "The DFT code and BoltzTraP2 26.3.1", "known_error": "In our tests on 28 metals, its plasma frequencies missed the measured ones by 13% in the median and were mostly too high, most of all in the magnets Fe and FeSn, at 1.7 and 2.6 times the measured."}, "notes": ["BoltzTraP2 interpolated the bands from 1171 irreducible k-points. The sums over the Fermi surface are at 300 K, without spin–orbit coupling. The plasma frequency is Drude's, unscreened. All electrons are taken to have one mean free path λ, which isn't calculated. Correlations that make electrons heavier are left out."], "structure": {"cell": {"a": 11.021, "b": 3.485, "c": 7.099, "beta": 109.07}, "sites": [["Zr", "2a", 0, 0, 0], ["Zr", "2a", 0.0013, 0, 0.5295], ["Zr", "2a", 0.3084, 0, 0.6932], ["Zr", "2a", 0.6717, 0, 0.3308], ["Ta", "2a", 0.343, 0, 0.1813], ["Ta", "2a", 0.6863, 0, 0.9048]], "relaxed_in": "r²SCAN", "starting_structure": "a calculated one from the Alexandria database"}, "values": {"plasma_frequency_eV": 3.5, "rms_fermi_velocity_1e5_m_per_s": 2.78, "resistivity_times_mean_free_path_1e-16_ohm_m2": 12.0, "lowest_plasma_frequency_eV": 2.8, "highest_plasma_frequency_eV": 4.46, "resistivity_times_mean_free_path_along_best_axis_1e-16_ohm_m2": 8.07, "resistivity_times_mean_free_path_along_worst_axis_1e-16_ohm_m2": 17.2}, "ground_state": {"method": "r²SCAN", "program": "dft", "energy_above_hull_meV_per_atom": 137, "magnetic_order": "none"}, "notes_on_the_results": {"notes": ["The plasma frequency is 4.46 eV along b, 3.02 at 17° from [10−1] and 2.80 at 8° from [101], with a root mean square of 3.50. On their own k-mesh, these sums have 1.31 states per eV and atom at the Fermi level.", "The resistivity times λ is 8.07 × 10⁻¹⁶ Ω m² along b, 14.9 at 2° from [10−1] and 17.2 at 23° from [101], with a harmonic mean of 12.0."]}, "run_times": {"this_property": ["r²SCAN single point with band energies, 5 runs (6 atoms, 392 k-points): from 9 s (bands at 168 k-points) to 37 s (bands at 1,171 k-points) on 16 vCPUs (Intel Xeon), summing to 1.8 min.", "BoltzTraP2, band interpolation and Boltzmann transport, 3 runs (6 atoms, 8 bands): from 3 s (168 irreducible k-points) to 6 s (1,171 irreducible k-points) on 4 vCPUs (AMD EPYC), summing to 13 s.", "Together these used 29 vCPU-minutes."]}}